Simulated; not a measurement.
{"formula": "AgMgGaTe3", "space_group": "Cm", "property": "Pockels effect", "method": {"name": "r²SCAN perturbation theory for χ⁽²⁾, the Raman tensors and the Born charges, and r²SCAN+rVV10 finite displacements for the vibrations at Γ, in a clamped cell at 0 K and at low optical frequency", "program": "The DFT code, with our own scripts for combining those by Veithen, Gonze and Ghosez's formula", "known_error": "The error of these figures isn't known, since our tests against measurement counted no such run."}, "notes": ["The values leave out spin–orbit coupling.", "The remaining notes are on the crystal's structure and ground state.", "r²SCAN+rVV10 puts Cu's and Ag's filled d levels too high, so such a compound's gap is typically 0.6 to 1.1 eV too narrow, and can close."], "caution": "Some of these results are doubtful; see the notes after them.", "structure": {"cell": {"a": 14.784, "b": 4.408, "c": 6.409, "beta": 115.9}, "sites": [["Ag", "2a", 0, 0, 0], ["Mg", "2a", 0.328, 0, 0.3292], ["Ga", "2a", 0.6594, 0, 0.6423], ["Te", "2a", 0.1619, 0, 0.8896], ["Te", "2a", 0.4988, 0, 0.2574], ["Te", "2a", 0.8239, 0, 0.5852]], "relaxed_in": "r²SCAN+rVV10", "starting_structure": "a calculated one, made by putting other elements into a structure from the Materials Project or the Crystallography Open Database and relaxing it with the learned potential PET-OMat"}, "values": {"largest_r_pm_per_V": null, "largest_n3r_pm_per_V": null, "largest_n3r_over_the_permittivity_along_the_field_pm_per_V": null}, "ground_state": {"method": "r²SCAN+rVV10", "program": "dft", "energy_above_hull_meV_per_atom": 31, "magnetic_order": "none"}, "notes_on_the_results": {"notes": ["This run failed a check, so its figures are only in these notes, as calculated, and aren't given as values. In r²SCAN+rVV10 the least direct gap is only 0.63 eV, under our limit of 0.7 eV, below which a response of third order depends strongly on the gap, and may not be converged.", "The electrons' response keeps r²SCAN's own gap, which is about 0.6 eV on its k-mesh, though a mesh can miss the band edges. The cell is clamped, as above its acoustic resonances, so the part that a piezoelectric strain adds is left out.", "r in pm/V, with its electrons' and its ions' parts in brackets, and x along a, y along b and z normal to both: r₁₁ = −7.58 (−7.79, +0.20), r₂₃ = −5.88 (−3.69, −2.19), r₃₁ = +5.09 (+4.16, +0.93), r₅₃ = +4.75 (+4.27, +0.48), r₂₁ = +4.38 (+3.39, +0.99), r₆₂ = +3.83 (+3.64, +0.19), and the other independent entries are smaller.", "The largest coefficient for any polarisation of the light and direction of the field is 7.97 pm/V, for light polarised at θ = 81° from z and φ = 180° from x, and a field at θ = 87° from z and φ = 180° from x. The clamped permittivity along that field is 9.60.", "Of that coefficient, taken as positive, the electrons give +8.14 pm/V and the ions −0.17. The ions' largest parts come from the vibrations at 204 cm⁻¹ (−0.74 pm/V, with its kinetic energy 70% on Ga and 30% on Te), 125 cm⁻¹ (+0.33 pm/V, with 50% on Te and 43% on Ag) and 139 cm⁻¹ (+0.29 pm/V, with 95% on Te).", "The electrons' refractive index n at low frequency is 2.769 for light polarised at θ = 82° from z and φ = 0° from x; 2.805 at θ = 8° from z and φ = 180° from x; 2.874 along b (x lies along a, and z is normal to a and b). A field E changes the refractive index n by −n³rE/2.", "The product n³r reaches 174 pm/V, for light polarised along b and a field at θ = 37° from z and φ = 180° from x. There n is 2.874 and r is 7.33 pm/V, of which the electrons give +4.98 pm/V and the ions +2.35. The ions' largest parts come from the vibrations at 204 cm⁻¹ (+1.23 pm/V, with its kinetic energy 70% on Ga and 30% on Te) and 269 cm⁻¹ (+0.44 pm/V, with 89% on Mg).", "The ratio of n³r to the clamped permittivity along the field reaches 17.8 pm/V, for about the same light and field as n³r."]}, "run_times": {"this_property": ["r²SCAN DFPT Raman tensors and χ⁽²⁾ with their ground state (6 atoms, 100 k-points, 700-point k-mesh for the density and further k-points of its own for the field's response): 14 min on 16 vCPUs (AMD EPYC).", "r²SCAN+rVV10 finite-difference Γ-point phonons with their ground state (6 atoms, 192 k-points): 8 s on one H100 GPU.", "r²SCAN DFPT permittivity and Born charges with their ground state (6 atoms, 192 k-points, further k-points of its own for the field's response): 47 s on 16 vCPUs (AMD EPYC).", "Together these used 3.9 vCPU-hours and 8 s of an H100."]}}